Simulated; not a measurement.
{"formula": "Ru2Ir", "space_group": "Cmcm", "property": "Mössbauer parameters", "of": {"nucleus": "193Ir"}, "method": {"name": "r²SCAN", "program": "dft", "known_error": "These runs use's own PAW data, which differ from the ground state's."}, "notes": ["Spin–orbit coupling is left out, which can move the gradients at and beside Ir. In our tests it moved some heavy elements' by next to nothing, and Bi's in Bi₂Se₃ by over half."], "caution": "Some of these results are doubtful; see the notes after them.", "structure": {"cell": {"a": 2.714, "b": 14.119, "c": 4.296}, "sites": [["Ru", "4c", 0, 0.0563, 0.25], ["Ru", "4c", 0, 0.7217, 0.25], ["Ir", "4c", 0, 0.3886, 0.25]], "relaxed_in": "r²SCAN", "starting_structure": "a calculated one from the Alexandria database"}, "values": {"sites": {"Ir": {"isomer_shift_mm_per_s": 0.93, "quadrupole_splitting_mm_per_s": -0.19}}}, "ground_state": {"method": "r²SCAN", "program": "dft", "energy_above_hull_meV_per_atom": 0, "magnetic_order": "none"}, "notes_on_the_results": {"notes": ["The parameters are for atoms at rest. Velocities are for the γ ray of 73 keV. The splitting has the sign of eQVzz, for the ground level's tabulated quadrupole moment Q of +751 mb (Stone, IAEA, INDC(NDS)-0833, 2021).", "At Ir, a coarser mesh of k-points changes the quadrupole splitting by 0.05 mm/s.", "So its gradient, in 10²¹ V/m², isn't given as a value: Vzz = −1.23 along c and η = 0.21.", "By Löwdin's projections in the DFT code, Ir's d orbitals hold 7.80 electrons, and dxy + dx²−y² − (dxz + dyz)/2 − dz² is +0.05, with z along the axis of Vzz. These counts move charge from anions to cations, so they compare only between sites with like neighbours, and to about 0.03 electron. A positive imbalance makes Vzz more positive, but uneven p orbitals, which aren't counted, often outweigh it.", "The isomer shift is against Ir metal, from the density at the nucleus by a straight line that is fitted to the measured shifts of 7 sites. So few sites make the known error itself unsure, and five of them are complex ions, which we calculated in salts of our own choice."]}, "run_times": {"this_property": ["r²SCAN single point with electric field gradients (6 atoms, 4,680 k-points): 1.7 min on 4 vCPUs (Intel Xeon).", "r²SCAN single point with electric field gradients on a coarser k-mesh as a check (6 atoms, 2,250 k-points): 22 s on 4 vCPUs (Intel Xeon).", "r²SCAN single point (6 atoms, 1,080 k-points): 19 s on 4 vCPUs (AMD EPYC).", "Together these used 9.7 vCPU-minutes."]}}